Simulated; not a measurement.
{"formula": "As2Se3", "space_group": "C2/m", "property": "a dopant's or impurity's charge states, levels and formation energy", "of": {"defect": "W on As's site", "site": ["As", "4i", 0.2954, 0, 0.8623]}, "series": ["Guests on As's site in As2Se3 (C2/m)", "W on As's site in different crystals"], "results": {"r²SCAN+rVV10": {"method": {"name": "r²SCAN+rVV10 supercell at one k-point, searched from several starting structures in PBEsol, corrected for its size, and set against HSE06's band edges, with the energies of the states that are stable or nearly so from a larger supercell of 100 atoms at four k-points", "program": "VASP 6.6.1 for the supercells and the alignment of the band edges, and our DFT code for the host's permittivities, gap in HSE06 and competing phases, with our own scripts for the search, the relaxations and the size correction", "known_error": "As it's run here, against 33 measured levels of 4d and 5d metals on a site (21 in Si or Ge), this method was 0.18 eV off on average, or 14% of the gap (35% at worst), and mostly too high, where guessing mid-gap is 26% off. Any that it didn't find in the gap (5) count as at its edge. That passed our mark. For impurities of all sorts it missed our pass mark in Ge, since it lacked over a fifth of the levels and it often mistook the change from one guest to another: 29 levels were 24% of the gap off on average, and mostly too high. The tests of the method as it's run here weren't blind: the calculation, and our rules for which values count, were refined after results on those cases had been seen, though nothing was fitted to them. Formation energies were checked only for 8 interstitial 3d metals in Si, and were 0.43 eV (16%) from measured ones on average, and mostly too low.", "formation_energies": "They are VASP's, all lowered by 0.05 eV, which is our DFT code's difference from it on single points at a charge of +1, each with its own elements. That is because VASP's PAW files here are lighter."}, "values": {"host_band_gap_in_HSE06_eV": 1.06, "stable_charges": [3, 1, 0, -1, -3, -4], "further_charges_may_be_stable": true, "transition_levels": [{"charges": "+3/+1", "above_valence_band_eV": 0.39, "below_conduction_band_eV": 0.67}, {"charges": "+1/0", "above_valence_band_eV": 0.78, "below_conduction_band_eV": 0.28}, {"charges": "0/-1", "above_valence_band_eV": 0.81, "below_conduction_band_eV": 0.25}, {"charges": "-1/-3", "above_valence_band_eV": 0.88, "below_conduction_band_eV": 0.18}, {"charges": "-3/-4", "above_valence_band_eV": 0.99, "below_conduction_band_eV": 0.07}], "formation_energy_with_fermi_level_at_valence_band_top_eV": {"+2": 0.61, "+1": 1.0, "0": 1.77, "-1": 2.58, "-2": 3.59, "-3": 4.35, "-4": 5.34}, "formation_energy_with_fermi_level_in_mid_gap_eV": 1.53, "growth_for_these_energies": {"favours_the_defect": "most", "chemical_potentials_from_elements_at_0_K_eV": {"W": -1.43, "As": 0.0}, "in_equilibrium_with": ["elemental As", "solid WSe₂ from the Materials Project"]}, "unpaired_electrons": {"+3": 0, "+1": 2, "0": 1, "-1": null, "-3": null, "-4": 1}}, "bader_charges": {"method": "Bader's partition of r²SCAN+rVV10's density in our DFT code, on VASP's structures and spins, in units of e. They are usually much smaller than formal charges.", "by_the_cell's_charge": {"+3": {"guest": 1.54, "atom_that_it_replaces": 0.66, "nearest_neighbours": [{"element": "Se", "count": 6, "mean_charge": -0.42, "in_the_perfect_crystal": -0.4}]}, "+1": {"guest": 1.4, "atom_that_it_replaces": 0.66, "nearest_neighbours": [{"element": "Se", "count": 6, "mean_charge": -0.47, "in_the_perfect_crystal": -0.4}]}, "0": {"guest": 1.41, "atom_that_it_replaces": 0.66, "nearest_neighbours": [{"element": "Se", "count": 6, "mean_charge": -0.49, "in_the_perfect_crystal": -0.4}]}, "−1": {"guest": 1.26, "atom_that_it_replaces": 0.66, "nearest_neighbours": [{"element": "As", "count": 1, "mean_charge": 0.21, "in_the_perfect_crystal": 0.54}, {"element": "Se", "count": 6, "mean_charge": -0.5, "in_the_perfect_crystal": -0.4}]}, "−3": {"guest": 1.24, "atom_that_it_replaces": 0.66, "nearest_neighbours": [{"element": "As", "count": 1, "mean_charge": 0.09, "in_the_perfect_crystal": 0.54}, {"element": "Se", "count": 6, "mean_charge": -0.54, "in_the_perfect_crystal": -0.4}]}, "−4": {"guest": 1.18, "atom_that_it_replaces": 0.66, "nearest_neighbours": [{"element": "As", "count": 1, "mean_charge": 0.03, "in_the_perfect_crystal": 0.54}, {"element": "Se", "count": 6, "mean_charge": -0.56, "in_the_perfect_crystal": -0.4}]}}}, "second_code": {"method": "Our DFT code repeated the stable states in r²SCAN+rVV10 as single points on VASP's structures and spins, with its own PAW files and its own energies of the elements. It then searched each for a lower electronic state, with the spin free and the atoms held. The structures, the band edges, any change in a larger supercell and any hydrogen-like estimate are taken from the first calculation, so those aren't checked.", "levels_above_valence_band": {"(+3/+1)": {"VASP_eV": 0.39, "dft_eV": 0.39, "difference_as_percent_of_the_gap": -0.2}, "(+1/0)": {"VASP_eV": 0.78, "dft_eV": 0.79, "difference_as_percent_of_the_gap": 0.8}, "(0/−1)": {"VASP_eV": 0.81, "dft_eV": 0.81, "difference_as_percent_of_the_gap": -0.1}, "(−1/−3)": {"VASP_eV": 0.88, "dft_eV": 0.9, "difference_as_percent_of_the_gap": 1.3}, "(−3/−4)": {"VASP_eV": 0.99, "dft_eV": 0.98, "difference_as_percent_of_the_gap": -0.5}}, "formation_energy_from_the_elements_in_mid_gap": {"VASP_eV": 0.15, "dft_eV": 0.1, "difference_as_percent": -34.9}, "search_by_charge": {"+3": "It found no state more than 0.05 eV lower.", "+1": "It found no state more than 0.05 eV lower.", "0": "It found no state more than 0.05 eV lower.", "−1": "It found no state more than 0.05 eV lower.", "−3": "It found no state more than 0.05 eV lower.", "−4": "It found no state more than 0.05 eV lower."}}}, "HSE06": {"method": {"name": "HSE06 supercell at one k-point, with the atoms relaxed from where r²SCAN+rVV10 left them after a search in PBEsol, and corrected for its size, with r²SCAN+rVV10's changes of energy in a larger supercell of 100 atoms at four k-points", "program": "Our DFT code, after the semilocal runs in VASP 6.6.1, with our own scripts for the search, the relaxations and the size correction", "known_error": "As it's run here, against 33 measured levels of 4d and 5d metals on a site (21 in Si or Ge), this method was 0.12 eV off on average, or 10% of the gap (32% at worst), and mostly too high, where guessing mid-gap is 26% off. Any that it didn't find in the gap (6) count as at its edge. That passed our mark. For impurities of all sorts it missed our pass mark in Ge, since it lacked over a fifth of the levels and it often mistook the change from one guest to another: 30 levels were 24% of the gap off on average, and mostly too high. The tests of the method as it's run here weren't blind: the calculation, and our rules for which values count, were refined after results on those cases had been seen, though nothing was fitted to them."}, "values": {"host_band_gap_eV": 1.02, "stable_charges": [3, 1, -1, -4], "further_charges_may_be_stable": true, "transition_levels": [{"charges": "+3/+1", "above_valence_band_eV": 0.35, "below_conduction_band_eV": 0.67}, {"charges": "+1/-1", "above_valence_band_eV": 0.81}, {"charges": "-1/-4", "above_valence_band_eV": 0.97, "below_conduction_band_eV": 0.05}]}}, "DD-RSH-CAM": {"method": {"name": "DD-RSH-CAM supercell at one k-point, with the atoms relaxed from where r²SCAN+rVV10 left them after a search in PBEsol, and corrected for its size, with r²SCAN+rVV10's changes of energy in a larger supercell of 100 atoms at four k-points", "program": "Our DFT code, after the semilocal runs in VASP 6.6.1, with our own scripts for the search, the relaxations and the size correction", "known_error": "As it's run here, against 31 measured levels of 4d and 5d metals on a site (21 in Si or Ge), this method was 0.17 eV off on average, or 13% of the gap (32% at worst), and mostly too high, where guessing mid-gap is 25% off. Any that it didn't find in the gap (6) count as at its edge. That passed our mark. It gave no value for 2 more. For impurities of all sorts it missed our pass mark in Ge, since it lacked over a fifth of the levels and it often mistook the change from one guest to another: 30 levels were 23% of the gap off on average, and mostly too high. The tests of the method as it's run here weren't blind: the calculation, and our rules for which values count, were refined after results on those cases had been seen, though nothing was fitted to them."}, "values": {"host_band_gap_eV": 0.94, "stable_charges": [3, 1, -1, -4], "further_charges_may_be_stable": true, "transition_levels": [{"charges": "+3/+1", "above_valence_band_eV": 0.26, "below_conduction_band_eV": 0.67}, {"charges": "+1/-1", "above_valence_band_eV": 0.77}, {"charges": "-1/-4", "above_valence_band_eV": 0.93, "below_conduction_band_eV": 0.0}]}}}, "formation_energy_from_the_elements_in_mid_gap": {"about": "The guest comes from its element at 0 K, and any atom that it replaces returns to its own, so no compound limits their chemical potentials. The Fermi level is in the middle of HSE06's gap, and each method has its own lowest charge there. The elements have r²SCAN's structures and magnetic orders in each method, but for weak moments and moves worth under 0.05 eV, and any change that r²SCAN found in a larger supercell is added in each. Unless it's noted otherwise, the r²SCAN and rev-vdW-DF2 values are VASP's, shifted by our DFT code's difference from it on single points in r²SCAN. The HSE06 value comes from the same code and supercells as its levels, with no dispersion forces. The rev-vdW-DF2 value comes from single points in VASP on r²SCAN's structures and spins, at each charge within 0.5 eV of the lowest in r²SCAN. HSE06's and rev-vdW-DF2's formation energies haven't been checked against measurements. The charge in mid-gap is +1 in r²SCAN+rVV10, +1 in HSE06, +2 in rev-vdW-DF2. HSE06's value rests on elemental W, and a hybrid is poorly suited to a metal with partly filled d bands.", "r²SCAN+rVV10": {"program": "VASP, shifted towards our DFT code", "charge": 1, "energy_eV": 0.1}, "HSE06": {"program": "our DFT code", "charge": 1, "energy_eV": -0.17, "by_charge_with_fermi_level_at_valence_band_top_eV": {"+3": -1.39, "+1": -0.68, "−1": 0.93, "−4": 3.85}}, "rev-vdW-DF2": {"program": "VASP, shifted towards our DFT code", "charge": 2}}, "explaining_quantities": {"about": "These are for the first supercell, and the charges that came out stable, except those whose energy is only an estimate. Each functional relaxes from the last one's structure, and stops once it's predicted to gain under 8 meV more (16 in r²SCAN, after its first step), so distances may be a few hundredths of an Å off its own minimum, or still the last one's. One k-point can split bonds that should be equal, by as much as 6% for a soft centre in a narrow gap, and so a splitting of that size doesn't show a real distortion. A guest's move off its site may be false too. Orbitals are Kohn–Sham ones at the supercell's one k-point, which misses the band edges, and count from that functional's own valence-band top with no correction for the cell's charge, so they aren't transition levels. The nearest atoms needn't all be bonded.", "host_band_edges_on_r²SCAN+rVV10's_structure_with_the_mean_potentials_aligned": {"r²SCAN+rVV10": {"valence_band_top_eV": 0.0, "conduction_band_bottom_eV": 0.74}, "HSE06": {"valence_band_top_eV": -0.15, "conduction_band_bottom_eV": 0.91}}, "host_static_permittivity_in_r²SCAN_principal_values": [13.2, 77.5, 100.7], "r²SCAN+rVV10": {"moments_and_shares": "within VASP's atomic spheres", "nearest_atoms_of_the_replaced_atom_Å": {"Se": [2.53, 2.61, 2.61, 2.76, 2.76, 2.83]}, "by_charge": {"+3": {"nearest_atoms_Å": {"Se": [2.35, 2.46, 2.46, 2.63, 2.63, 2.66]}, "guest_off_its_site_Å": 0.02, "largest_move_of_a_host_atom_Å": 0.2, "the_cell's_moment_μB": 0, "highest_filled_orbital": {"eV": -0.13, "percent_on_the_guest": 3}, "lowest_empty_orbital": {"eV": 0.61, "percent_on_the_guest": 48}}, "+1": {"nearest_atoms_Å": {"Se": [2.53, 2.54, 2.54, 2.56, 2.56, 2.57]}, "largest_move_of_a_host_atom_Å": 0.17, "the_cell's_moment_μB": 2, "moment_on_the_guest_μB": 1.51, "highest_filled_orbital": {"eV": 0.26, "percent_on_the_guest": 41}, "lowest_empty_orbital": {"eV": 0.66, "percent_on_the_guest": 49}}, "0": {"nearest_atoms_Å": {"Se": [2.37, 2.52, 2.56, 2.58, 2.59, 2.63]}, "guest_off_its_site_Å": 0.23, "largest_move_of_a_host_atom_Å": 0.74, "the_cell's_moment_μB": 1, "moment_on_the_guest_μB": 0.92, "highest_filled_orbital": {"eV": 0.2, "percent_on_the_guest": 42}, "lowest_empty_orbital": {"eV": 0.76, "percent_on_the_guest": 47}}, "-1": {"is_settled": false, "nearest_atoms_Å": {"As": [2.58], "Se": [2.59, 2.6, 2.6, 2.62, 2.63, 2.68]}, "guest_off_its_site_Å": 0.56, "largest_move_of_a_host_atom_Å": 0.65, "the_cell's_moment_μB": 2, "moment_on_the_guest_μB": 1.41, "highest_filled_orbital": {"eV": 0.42, "percent_on_the_guest": 45}, "lowest_empty_orbital": {"eV": 1.02, "percent_on_the_guest": 29}}, "-3": {"is_settled": false, "nearest_atoms_Å": {"As": [2.41], "Se": [2.47, 2.59, 2.62, 2.63, 2.65, 2.67]}, "guest_off_its_site_Å": 0.49, "largest_move_of_a_host_atom_Å": 0.82, "the_cell's_moment_μB": 0, "highest_filled_orbital": {"eV": 0.32, "percent_on_the_guest": 18}, "lowest_empty_orbital": {"eV": 0.84, "percent_on_the_guest": 41}}, "-4": {"nearest_atoms_Å": {"As": [2.39], "Se": [2.53, 2.61, 2.62, 2.62, 2.65, 2.67]}, "guest_off_its_site_Å": 0.51, "largest_move_of_a_host_atom_Å": 0.82, "the_cell's_moment_μB": 1, "moment_on_the_guest_μB": 0.78, "highest_filled_orbital": {"eV": 0.51, "percent_on_the_guest": 42}, "lowest_empty_orbital": {"eV": 1.04, "percent_on_the_guest": 17}}}}, "HSE06": {"moments_and_shares": "Hirshfeld's and Voronoi's, in our DFT code", "nearest_atoms_of_the_replaced_atom_Å": {"Se": [2.51, 2.6, 2.6, 2.76, 2.76, 2.83]}, "by_charge": {"+3": {"nearest_atoms_Å": {"Se": [2.32, 2.45, 2.45, 2.63, 2.63, 2.68]}, "guest_off_its_site_Å": 0.04, "largest_move_of_a_host_atom_Å": 0.2, "the_cell's_moment_μB": 0, "highest_filled_orbital": {"eV": -0.12, "percent_on_the_guest": 1}, "lowest_empty_orbital": {"eV": 1.0, "percent_on_the_guest": 30}}, "+1": {"nearest_atoms_Å": {"Se": [2.56, 2.56, 2.56, 2.57, 2.57, 2.58]}, "guest_off_its_site_Å": 0.17, "largest_move_of_a_host_atom_Å": 0.15, "the_cell's_moment_μB": 2, "moment_on_the_guest_μB": 1.52, "highest_filled_orbital": {"eV": 0.15, "percent_on_the_guest": 20}, "lowest_empty_orbital": {"eV": 0.99, "percent_on_the_guest": 33}}, "-1": {"nearest_atoms_Å": {"As": [2.59], "Se": [2.6, 2.61, 2.61, 2.62, 2.64, 2.68]}, "guest_off_its_site_Å": 0.58, "largest_move_of_a_host_atom_Å": 0.7, "the_cell's_moment_μB": 2, "moment_on_the_guest_μB": 1.44, "highest_filled_orbital": {"eV": 0.31, "percent_on_the_guest": 28}, "lowest_empty_orbital": {"eV": 1.41, "percent_on_the_guest": 9}}, "-4": {"nearest_atoms_Å": {"As": [2.37], "Se": [2.54, 2.6, 2.62, 2.63, 2.65, 2.65]}, "guest_off_its_site_Å": 0.53, "largest_move_of_a_host_atom_Å": 0.82, "the_cell's_moment_μB": 1, "moment_on_the_guest_μB": 0.83, "highest_filled_orbital": {"eV": 0.41, "percent_on_the_guest": 23}, "lowest_empty_orbital": {"eV": 1.41, "percent_on_the_guest": 6}}}}, "DD-RSH-CAM": {"moments_and_shares": "Hirshfeld's and Voronoi's, in our DFT code", "nearest_atoms_of_the_replaced_atom_Å": {"Se": [2.52, 2.6, 2.6, 2.76, 2.76, 2.82]}, "by_charge": {"+3": {"nearest_atoms_Å": {"Se": [2.33, 2.46, 2.46, 2.63, 2.63, 2.66]}, "guest_off_its_site_Å": 0.02, "largest_move_of_a_host_atom_Å": 0.21, "the_cell's_moment_μB": 0, "highest_filled_orbital": {"eV": -0.12, "percent_on_the_guest": 2}, "lowest_empty_orbital": {"eV": 0.88, "percent_on_the_guest": 30}}, "+1": {"nearest_atoms_Å": {"Se": [2.53, 2.54, 2.54, 2.57, 2.57, 2.58]}, "guest_off_its_site_Å": 0.15, "largest_move_of_a_host_atom_Å": 0.18, "the_cell's_moment_μB": 2, "moment_on_the_guest_μB": 1.52, "highest_filled_orbital": {"eV": 0.13, "percent_on_the_guest": 19}, "lowest_empty_orbital": {"eV": 0.88, "percent_on_the_guest": 32}}, "-1": {"nearest_atoms_Å": {"As": [2.6], "Se": [2.6, 2.62, 2.62, 2.62, 2.63, 2.68]}, "guest_off_its_site_Å": 0.56, "largest_move_of_a_host_atom_Å": 0.69, "the_cell's_moment_μB": 2, "moment_on_the_guest_μB": 1.48, "highest_filled_orbital": {"eV": 0.24, "percent_on_the_guest": 25}, "lowest_empty_orbital": {"eV": 1.32, "percent_on_the_guest": 10}}, "-4": {"nearest_atoms_Å": {"As": [2.39], "Se": [2.54, 2.6, 2.62, 2.63, 2.64, 2.65]}, "guest_off_its_site_Å": 0.53, "largest_move_of_a_host_atom_Å": 0.8, "the_cell's_moment_μB": 1, "moment_on_the_guest_μB": 0.86, "highest_filled_orbital": {"eV": 0.37, "percent_on_the_guest": 21}, "lowest_empty_orbital": {"eV": 1.33, "percent_on_the_guest": 7}}}}}, "structure": {"host": {"relaxed_in": "r²SCAN+rVV10", "relaxed_by": "our DFT code", "cell": {"a": 13.681, "b": 3.733, "c": 9.505, "beta": 94.74}, "sites": [["As", "4i", 0.1153, 0, 0.4327], ["As", "4i", 0.2954, 0, 0.8623], ["Se", "4i", 0.131, 0, 0.966], ["Se", "4i", 0.2728, 0, 0.3345], ["Se", "4i", 0.4666, 0, 0.7111]], "starting_structure": "a measured one from the Crystallography Open Database"}, "defect_in_r²SCAN+rVV10": {"supercell_vectors_Å": [[-0.808, 0.0, 9.471], [6.841, -9.333, 0.016], [6.841, 9.333, 0.016]], "the_16_nearest_atoms_from_the_guest_by_charge_Å": {"+3": [["Se", -2.14, 0.0, 0.98], ["Se", 0.91, 1.77, 1.46], ["Se", 0.9, -1.77, 1.46], ["Se", -0.75, 1.79, -1.77], ["Se", -0.75, -1.8, -1.77], ["Se", 2.28, -0.01, -1.37], ["As", -1.39, -2.0, 2.69], ["As", -1.39, 2.0, 2.68], ["As", 1.46, 1.9, -2.81], ["As", 1.45, -1.91, -2.82], ["As", -0.02, 3.85, -0.04], ["As", -0.03, -3.86, -0.04], ["Se", -2.33, 3.73, 1.03], ["Se", -2.33, -3.73, 1.03], ["As", -2.1, 0.0, -4.08], ["Se", -0.68, -0.01, 4.56]], "+1": [["Se", -2.24, 0.0, 1.17], ["Se", 0.82, 1.78, 1.62], ["Se", 0.82, -1.78, 1.62], ["Se", -0.76, -1.8, -1.65], ["Se", -0.76, 1.8, -1.66], ["Se", 2.23, 0.0, -1.29], ["As", -1.47, 1.88, 2.76], ["As", -1.47, -1.87, 2.76], ["As", 1.42, -1.95, -2.75], ["As", 1.43, 1.95, -2.75], ["As", -0.05, -3.82, 0.15], ["As", -0.04, 3.82, 0.14], ["As", -2.17, 0.0, -3.96], ["Se", -2.36, 3.69, 1.15], ["Se", -2.36, -3.69, 1.15], ["Se", 2.4, -3.76, -1.33]], "0": [["Se", -0.8, 1.66, -1.5], ["Se", -2.15, -0.08, 1.31], ["Se", 0.94, 1.72, 1.65], ["Se", -0.68, -1.88, -1.63], ["Se", 2.27, -0.05, -1.25], ["Se", 0.97, -1.82, 1.63], ["As", -1.31, -1.97, 2.74], ["As", -1.31, 1.82, 2.9], ["As", 1.55, -2.03, -2.66], ["As", 0.09, 3.73, 0.2], ["As", 1.65, 1.91, -2.87], ["As", 0.06, -3.9, 0.24], ["As", -1.92, -0.06, -3.84], ["Se", -2.23, 3.64, 1.26], ["Se", -2.22, -3.71, 1.19], ["Se", 2.53, 3.71, -1.34]], "-1, not settled": [["As", 0.99, -1.52, -1.84], ["Se", 0.58, -1.7, 1.86], ["Se", -1.36, -1.74, -1.38], ["Se", -0.85, 1.95, -1.51], ["Se", 2.36, 0.75, -0.85], ["Se", -2.33, 0.15, 1.22], ["Se", 0.61, 1.89, 1.79], ["As", 1.41, 2.3, -2.4], ["As", -0.4, -3.69, 0.45], ["As", -1.71, -1.67, 2.93], ["As", -1.62, 1.93, 2.89], ["As", -0.29, 3.94, 0.36], ["Se", 2.04, -3.64, -0.81], ["As", -2.4, 0.21, -3.74], ["Se", -0.17, 0.16, -4.62], ["Se", 4.12, -1.67, 1.37]], "-3, not settled": [["As", 1.07, 1.16, -1.81], ["Se", -0.98, -1.85, -1.3], ["Se", -1.38, 1.8, -1.24], ["Se", 0.72, 1.71, 1.85], ["Se", 2.4, -0.72, -0.82], ["Se", 0.69, -1.82, 1.81], ["Se", -2.29, -0.04, 1.36], ["As", -0.13, 3.75, 0.36], ["As", -1.55, 1.79, 2.94], ["As", -0.3, -3.8, 0.36], ["As", -1.51, -1.81, 3.03], ["As", 1.72, -2.32, -2.54], ["As", -2.16, -0.1, -3.6], ["Se", 0.06, -0.11, -4.52], ["Se", 2.25, 3.84, -0.91], ["Se", -2.49, 3.63, 1.49]], "-4": [["As", 1.06, 1.14, -1.82], ["Se", -1.05, -1.9, -1.29], ["Se", 0.67, 1.72, 1.84], ["Se", -1.4, 1.8, -1.28], ["Se", 2.39, -0.74, -0.79], ["Se", 0.65, -1.84, 1.8], ["Se", -2.31, -0.05, 1.33], ["As", -0.22, 3.72, 0.32], ["As", -1.59, 1.79, 2.91], ["As", -0.38, -3.74, 0.26], ["As", -1.54, -1.83, 3.0], ["As", 1.79, -2.31, -2.54], ["As", -2.18, -0.09, -3.64], ["Se", 2.18, 3.86, -0.93], ["Se", 0.04, -0.12, -4.56], ["Se", -2.55, 3.61, 1.47]]}}}, "notes": {"on all the methods": ["Charges from +3 to −4 were calculated, in a supercell of 50 atoms whose images lie 9.5 Å apart. There, at one mean-value k-point, away from Γ, VASP relaxed 206 defect structures with PBEsol, and then, with r²SCAN+rVV10, the best at each charge that the defect held. A relaxation stops, often at its first step in the second functional, once it is predicted to gain under 4 meV more in the first or 8 meV in the second (16 after its first step), and that gain is counted. One that runs out of steps may have up to 50 meV left. The size correction (after Kumagai and Oba) uses a static permittivity of 13 to 101 by axis. Of the structures in PBEsol, 80 began from random distortions on the reported site, at charges of +3, +2, +1, 0, −1, −2, −3 and −4, and 15 of these came to no usable end. Where PBEsol left other forms near the best there, the lowest few were relaxed in r²SCAN+rVV10 too. Last, six in PBEsol began from the best structure of a nearby charge. That stage found no clearly lower state that is counted. Since the first supercell's size can decide between close structures, seven more of them, at charges of 0, −1, −2 and −4, were relaxed in r²SCAN+rVV10 in a larger one too. No clearly lower state came of that. Each of two sites of As had its own search through the charges. The numbers here are for the site As2, on which the defect costs least in r²SCAN+rVV10, to within 0.05 eV, at a charge of −1.", "The levels on the other site are only for information, and are from r²SCAN+rVV10's energies in the first supercell, counted from HSE06's valence-band top. On As1 it costs 0.57 eV more in mid-gap, and has (+3/+2) at 0.45 eV; (+2/0) at 0.49 eV; (0/−3) at 0.64 eV.", "Only the nearest neighbours are listed, so longer bonds may be left out.", "An element's sites are numbered in the order in which the structure lists them.", "Every value leaves out spin–orbit coupling, which in r²SCAN+rVV10 hardly changes the host's gap. It is strong in the 5d shell of W, so any level or spin that involves that shell is less sure.", "The host was relaxed with its symmetry kept. On a coarser k-mesh that both codes took, VASP's gap with the supercell's PAW files differs from our DFT code's in HSE06 by −0.013 eV (−1.2%), and in DD-RSH-CAM by +0.009 eV (+0.9%).", "DD-RSH-CAM's share of exact exchange comes from the electronic permittivity in r²SCAN, and wasn't made self-consistent. Fitted to the screening in the random-phase approximation on r²SCAN's bands, its inverse range is 1.22 Å⁻¹.", "The search can still miss a lower structure. In 91 settled defects of a random sample, twelve further random starting structures at each charge that they held lowered the least energy at some Fermi level by over 0.1 eV in 11, in r²SCAN's first supercell. The median of those falls was 0.4 eV (17% of the gap), and the largest 1.9 eV. Counting unstable charges too, 27 of 424 states fell by over 0.1 eV. This record's values include no such further random structures.", "To scale any error here, 0.1 eV is 9.4% of this crystal's gap in HSE06. The tests and other runs of ours that the methods' notes cite mostly used earlier builds of the programs."], "on r²SCAN+rVV10": ["Aligned by the mean electrostatic potential, HSE06's valence-band top lies 0.15 eV below r²SCAN+rVV10's, and its conduction-band bottom 0.17 eV above r²SCAN+rVV10's, whose gap is 0.74 eV with the supercell's settings. Unless it is said below, a deep level stays put while those edges move, so its depth changes by that edge's shift.", "With r²SCAN+rVV10, VASP also relaxed the states that are stable or nearly so in a larger supercell, of 100 atoms whose images lie 13.7 Å apart, and corrected them likewise. That changed their energies by +0.40 eV at +3, +0.29 eV at +2, +0.20 eV at +1, +0.22 eV at 0, +0.30 eV at −1, +0.42 eV at −2, +0.42 eV at −3 and +0.48 eV at −4. In that cell they and the perfect crystal were last relaxed with four k-points in place of one, which by itself changed their energies by up to 0.07 eV. The results include those changes, while the structures and the relaxation that follows a capture are the first cell's. Any other charge takes the change of the nearest one that was repeated. Counting from the valence-band top, the first cell alone gave (+3/+1) at 0.49 eV; (+1/−1) at 0.74 eV; (−1/−3) at 0.83 eV; (−3/−4) at 0.93 eV. A still larger cell might move (+3/+1) and the formation energy by up to as much again, either way.", "The level (+3/+1) takes more than one electron at once, but there the charge +2 lies 0.00 eV higher, so near that a negative U isn't shown. The level (−1/−3) takes more than one electron at once (negative U), and there the charge −2 lies 0.12 eV higher.", "At a charge of +3, it has 6 Se at 2.35 to 2.66 Å, where As had 6 Se at 2.53 to 2.85 Å. At a charge of +1, with two unpaired electrons and 73% of the atoms' spin on one W, it has 6 Se at 2.53 to 2.57 Å, where As had 6 Se at 2.53 to 2.85 Å. At a charge of 0, with one unpaired electron and 70% of the atoms' spin on one W, it has 6 Se at 2.37 to 2.63 Å, where As had 6 Se at 2.53 to 2.85 Å, and one As atom has moved 0.7 Å towards the defect's site. At a charge of −1, with two unpaired electrons and 76% of the atoms' spin on one W, it has 1 As at 2.58 Å and 6 Se at 2.59 to 2.68 Å, where As had 6 Se at 2.53 to 2.85 Å, and lies 0.6 Å off the site. At a charge of −3, it has 1 As at 2.41 Å and 6 Se at 2.47 to 2.67 Å, where As had 6 Se at 2.53 to 2.85 Å, and lies 0.5 Å off the site, and one As atom has moved 0.8 Å towards the defect's site.", "At a charge of +3 the defect can capture an electron from the conduction-band bottom, which frees 0.67 eV. The atoms then move, by 2.0 amu^½ Å in mass-weighted distance, and give 0.09 eV to phonons. By the forces that set off that motion, the phonons' mean energy is 19 meV. Any error in HSE06's gap passes into these energies. This capture is at the level (+3/+2), 0.39 eV above the valence-band top and 0.67 eV below the conduction-band bottom. That isn't among the levels above, since the state at a charge of +2 misses being stable by 0.00 eV where it comes nearest. In that state, with one unpaired electron and 73% of the atoms' spin on one W, it has 6 Se at 2.42 to 2.65 Å, where As had 6 Se at 2.53 to 2.85 Å. This isn't the light of a transition within W's own d or f shells, which wasn't calculated. In our tests of an earlier version of this method in GaN, emission peaks were 0.15 to 0.9 eV too low, or 4 to 26% of its gap. In r²SCAN+rVV10 a larger supercell with four k-points makes the relaxation energy 78% higher. Neither cell's value is known to be right. This capture's own is the first cell's, so it and the distance, Huang–Rhys factor, barrier and emission that go with it can't be trusted. The zero-phonon line doesn't depend on it.", "At a charge of −1 and −3 at least one starting structure didn't settle, or moved atoms too far out for this cell, and is left out. Where W has a partly filled d or f shell, its levels are less sure, since r²SCAN misplaces such a shell. The spin isn't settled, since in the first supercell, with no unpaired electrons the charge of −1 lies only about 0.08 eV higher than with two; and with two unpaired electrons the charge of −3 lies only about 0.14 eV higher than with none. That near the conduction-band bottom, and at so high a charge, (−1/−3) and (−3/−4) may not lie in the gap at all, given the error of the correction for the cell's size. The search stops at a charge of −4, though the defect may have room for more electrons. So a level may be missing, and the formation energy too high where the Fermi level is high. Runs beyond it were made, but some didn't settle or moved atoms too far out for this cell.", "The level (−3/−4) lies inside r²SCAN's own conduction band, and would leave the gap if it moved with that edge to HSE06's. The charge 0 is stable by only 0.02 eV, which is within this method's error, so it may not be stable at all. Its structure at a charge of −4 isn't described here, and may differ by bonds that are broken or made.", "The chemical potentials rest on energies at 0 K in r²SCAN+rVV10, by our DFT code, of the elements, the host and any competing phases, each relaxed within its symmetry and searched for lower magnetic states in small cells. Those phases were picked from lists of known and predicted crystals by earlier calculations and learned potentials' estimates, so one may have been missed. Unmeasured cells that seem to be only the host with a little of the guest weren't counted.", "By these energies, which may misrank them, this crystal lies at least 14 meV per atom above another form of its formula. Competing phases that are at least four fifths that formula were raised by as much for that part of their atoms, or that difference would count many times over."], "on HSE06": ["Our DFT code then relaxed the perfect cell and eleven of the defect's structures in HSE06, on the same lattice but without dispersion forces. The perfect cell's atoms moved by up to 0.03 Å, which gained 0.09 eV, and the defect's structures were given the same moves beforehand. The valence-band top and the gap of 1.02 eV are HSE06's by our DFT code for the crystal's own cell, whose atoms were relaxed likewise, but on a k-mesh and with its symmetry kept. That narrowed the gap by 0.04 eV.", "At each structure's end our DFT code searched for a lower electronic state, with the net spin free. The atoms were held in that search, so it can miss a state that is lower only once they have moved. For the states that count it found none more than 0.03 eV lower.", "With r²SCAN+rVV10, VASP also relaxed the states that are stable or nearly so in a larger supercell, of 100 atoms whose images lie 13.7 Å apart, and corrected them likewise. That changed their energies by +0.40 eV at +3, +0.29 eV at +2, +0.20 eV at +1, +0.22 eV at 0, +0.30 eV at −1, +0.42 eV at −2, +0.42 eV at −3 and +0.48 eV at −4. In that cell they and the perfect crystal were last relaxed with four k-points in place of one, which by itself changed their energies by up to 0.07 eV. HSE06 wasn't run in that cell, and its energies at those charges are given the same changes. A still larger cell might move a level by up to as much again, either way. Any other charge takes the change of the nearest one that was repeated.", "As the Fermi level rises through the gap, the defect's charge goes from +3 to +1, then −1, then −4. (+3/+1) lies 0.35 eV above the valence-band top and 0.67 eV below the conduction-band bottom. It takes more than one electron at once, but there the charge +2 lies 0.03 eV higher, so near that a negative U isn't shown. (+1/−1) lies 0.81 eV above the valence-band top and 0.22 eV below the conduction-band bottom. It takes more than one electron at once (negative U), and there the charge 0 lies 0.10 eV higher. (−1/−4) lies 0.97 eV above the valence-band top and 0.05 eV below the conduction-band bottom. It takes more than one electron at once (negative U), and there the charge −2 lies 0.10 eV higher and −3 lies 0.01 eV higher.", "Counting from the valence-band top, the study from r²SCAN+rVV10's energies, in HSE06's gap of 1.06 eV on r²SCAN's structure, has (+3/+1) at 0.39 eV; (+1/0) at 0.78 eV; (0/−1) at 0.81 eV; (−1/−3) at 0.88 eV; (−3/−4) at 0.99 eV.", "At a charge of +3, it has 6 Se at 2.32 to 2.68 Å, where As had 6 Se at 2.51 to 2.85 Å. At a charge of +1, with two unpaired electrons and 73% of the atoms' spin on one W, it has 6 Se at 2.56 to 2.58 Å, where As had 6 Se at 2.51 to 2.85 Å. At a charge of −1, with two unpaired electrons and 71% of the atoms' spin on one W, it has 1 As at 2.59 Å and 6 Se at 2.60 to 2.68 Å, where As had 6 Se at 2.51 to 2.85 Å, and lies 0.6 Å off the site, and one Se atom has moved 0.7 Å off its site. At a charge of −4, with one unpaired electron and 66% of the atoms' spin on one W, it has 1 As at 2.37 Å and 6 Se at 2.54 to 2.65 Å, where As had 6 Se at 2.51 to 2.85 Å, and lies 0.5 Å off the site, and 2 As atoms have moved 0.7 to 0.8 Å off their sites.", "The defect's own relaxation in HSE06 gained 0.03 eV at +3, 0.01 eV at +2, 0.03 eV at +1, 0.05 eV at 0, 0.04 eV at −1, 0.08 eV at −2, 0.10 eV at −3 and 0.08 eV at −4.", "The following capture's numbers are only for information, and aren't settled, since one of its two states isn't counted as stable. At a charge of +3 the defect can capture an electron from the conduction-band bottom, which frees 0.63 eV. The atoms then move, by 2.6 amu^½ Å in mass-weighted distance, and give 0.13 eV to phonons, so the emission peaks at 0.50 eV. By the forces that set off that motion, the phonons' mean energy is 20 meV, and so the Huang–Rhys factor is 6.7. That makes the band 0.12 eV wide at half its height in the cold, and 0.20 eV at 300 K. The two states' parabolas cross 0.46 eV up, which is the classical barrier to capture without light. Any error in HSE06's gap passes into these energies. This capture is at the level (+3/+2), 0.39 eV above the valence-band top and 0.63 eV below the conduction-band bottom. That isn't among the levels above, since the state at a charge of +2 misses being stable by 0.03 eV where it comes nearest. In that state, with one unpaired electron and 74% of the atoms' spin on one W, it has 6 Se at 2.39 to 2.64 Å, where As had 6 Se at 2.51 to 2.85 Å.", "At a charge of −1 and −3 at least one starting structure didn't settle, or moved atoms too far out for this cell, and is left out. Where W has a partly filled d or f shell, its levels are less sure, since its starting structures and spins come from semilocal functionals, and a hybrid too can misplace such a shell. That near the conduction-band bottom, and at so high a charge, (−1/−4) may not lie in the gap at all, given the error of the correction for the cell's size. The search stops at a charge of −4, though the defect may have room for more electrons. So a level may be missing where the Fermi level is high. Runs beyond it were made, but some didn't settle or moved atoms too far out for this cell."], "on DD-RSH-CAM": ["Our DFT code then relaxed the perfect cell and eleven of the defect's structures in DD-RSH-CAM, on the same lattice but without dispersion forces. The perfect cell's atoms moved by up to 0.02 Å, which gained 0.05 eV, and the defect's structures were given the same moves beforehand. The valence-band top and the gap of 0.94 eV are DD-RSH-CAM's by our DFT code for the crystal's own cell, whose atoms were relaxed likewise, but on a k-mesh and with its symmetry kept. That narrowed the gap by 0.02 eV. DD-RSH-CAM's share of exact exchange falls from 100% at short range to 6% at long range, which is the inverse of the crystal's electronic permittivity, and is half way between at 0.4 Å.", "At each structure's end our DFT code searched for a lower electronic state, with the net spin free. The atoms were held in that search, so it can miss a state that is lower only once they have moved. For the states that count it found none more than 0.03 eV lower.", "With r²SCAN+rVV10, VASP also relaxed the states that are stable or nearly so in a larger supercell, of 100 atoms whose images lie 13.7 Å apart, and corrected them likewise. That changed their energies by +0.40 eV at +3, +0.29 eV at +2, +0.20 eV at +1, +0.22 eV at 0, +0.30 eV at −1, +0.42 eV at −2, +0.42 eV at −3 and +0.48 eV at −4. In that cell they and the perfect crystal were last relaxed with four k-points in place of one, which by itself changed their energies by up to 0.07 eV. DD-RSH-CAM wasn't run in that cell, and its energies at those charges are given the same changes. A still larger cell might move a level by up to as much again, either way. Any other charge takes the change of the nearest one that was repeated.", "As the Fermi level rises through the gap, the defect's charge goes from +3 to +1, then −1, then −4. (+3/+1) lies 0.26 eV above the valence-band top and 0.67 eV below the conduction-band bottom. It takes more than one electron at once, but there the charge +2 lies 0.02 eV higher, so near that a negative U isn't shown. (+1/−1) lies 0.77 eV above the valence-band top and 0.16 eV below the conduction-band bottom. It takes more than one electron at once (negative U), and there the charge 0 lies 0.13 eV higher. (−1/−4) lies 0.93 eV above the valence-band top and 0.00 eV below the conduction-band bottom. It takes more than one electron at once (negative U), and there the charge −2 lies 0.13 eV higher and −3 lies 0.01 eV higher.", "Counting from the valence-band top, the study from r²SCAN+rVV10's energies, in HSE06's gap of 1.1 eV, has (+3/+1) at 0.39 eV; (+1/0) at 0.78 eV; (0/−1) at 0.81 eV; (−1/−3) at 0.88 eV; (−3/−4) at 0.99 eV. That puts (+3/+1) 0.67 eV, (+1/0) 0.28 eV, (0/−1) 0.25 eV, (−1/−3) 0.18 eV and (−3/−4) 0.07 eV below HSE06's conduction-band bottom.", "At a charge of +3, it has 6 Se at 2.33 to 2.66 Å, where As had 6 Se at 2.52 to 2.84 Å. At a charge of +1, with two unpaired electrons and 73% of the atoms' spin on one W, it has 6 Se at 2.53 to 2.58 Å, where As had 6 Se at 2.52 to 2.84 Å. At a charge of −1, with two unpaired electrons and 71% of the atoms' spin on one W, it has 1 As at 2.60 Å and 6 Se at 2.60 to 2.68 Å, where As had 6 Se at 2.52 to 2.84 Å, and lies 0.6 Å off the site. At a charge of −4, with one unpaired electron and 67% of the atoms' spin on one W, it has 1 As at 2.39 Å and 6 Se at 2.54 to 2.65 Å, where As had 6 Se at 2.52 to 2.84 Å, and lies 0.5 Å off the site, and 2 As atoms have moved 0.7 to 0.8 Å off their sites.", "The defect's own relaxation in DD-RSH-CAM gained 0.02 eV at +3, 0.01 eV at +2, 0.03 eV at +1, 0.03 eV at 0, 0.03 eV at −1, 0.03 eV at −2, 0.06 eV at −3 and 0.04 eV at −4.", "The following capture's numbers are only for information, and aren't settled, since one of its two states isn't counted as stable. At a charge of −1 the defect can capture a hole from the valence-band top, which frees 0.65 eV. The atoms then move, by 16.4 amu^½ Å in mass-weighted distance, and give 0.16 eV to phonons, so the emission peaks at 0.48 eV. Of that relaxation, 0.06 eV is the correction for the cell's size, mostly for the ions' polarisation beyond it. The motion and its forces are only those within the cell. By the forces that set off that motion, the phonons' mean energy is 21 meV, and so the Huang–Rhys factor is 7.9. That makes the band 0.14 eV wide at half its height in the cold, and 0.22 eV at 300 K. The two states' parabolas cross 0.36 eV up, which is the classical barrier to capture without light. Any error in DD-RSH-CAM's gap passes into these energies. This capture is at the level (0/−1), 0.65 eV above the valence-band top and 0.29 eV below the conduction-band bottom. That isn't among the levels above, since the state at a charge of 0 misses being stable by 0.13 eV where it comes nearest. In that state, with one unpaired electron and 65% of the atoms' spin on one W, it has 6 Se at 2.38 to 2.62 Å, where As had 6 Se at 2.52 to 2.84 Å, and one As atom has moved 0.8 Å towards the defect's site.", "At a charge of −1 and −3 at least one starting structure didn't settle, or moved atoms too far out for this cell, and is left out. Where W has a partly filled d or f shell, its levels are less sure, since its starting structures and spins come from semilocal functionals, and a hybrid too can misplace such a shell. That near the valence-band top, and at so high a charge, (+3/+1) may not lie in the gap at all, given the error of the correction for the cell's size. That near the conduction-band bottom, and at so high a charge, (−1/−4) may not lie in the gap at all, given the error of the correction for the cell's size. The search stops at a charge of −4, though the defect may have room for more electrons. So a level may be missing where the Fermi level is high. Runs beyond it were made, but some didn't settle or moved atoms too far out for this cell."]}, "run_times": ["HSE06 single point, with a search for lower states, in our DFT code, 2 runs (50 atoms): 201 to 667 s each on 8 vCPUs (Intel Xeon).", "HSE06 relaxation, with a search for lower states, in our DFT code, 12 runs (50 atoms): 228 to 2,381 s each on 8 vCPUs (AMD EPYC, Intel Xeon).", "HSE06 band edges of the host in our DFT code, 2 runs (10 atoms): 59 to 85 s each on 16 vCPUs (Intel Xeon).", "HSE06 relaxation of the host's own cell in our DFT code (10 atoms): 69 s on 8 vCPUs (AMD EPYC).", "DD-RSH-CAM single point, with a search for lower states, in our DFT code, 2 runs (50 atoms): 426 to 756 s each on 8 vCPUs (Intel Xeon).", "DD-RSH-CAM relaxation, with a search for lower states, in our DFT code, 12 runs (50 atoms): 607 to 3,131 s each on 8 vCPUs (Intel Xeon).", "DD-RSH-CAM band edges of the host in our DFT code, 2 runs (10 atoms): 74 to 125 s each on 16 vCPUs (Intel Xeon).", "DD-RSH-CAM relaxation of the host's own cell in our DFT code (10 atoms): 66 s on 8 vCPUs (AMD EPYC).", "HSE06 single point of a reference in our DFT code, 2 runs (1 to 2 atoms): 14 to 73 s each on 8 vCPUs (AMD EPYC, Intel Xeon).", "r²SCAN+rVV10 single point, with a search for lower states, in our DFT code, 7 runs (50 atoms): 43 to 213 s each on 8 vCPUs (AMD EPYC, Intel Xeon).", "r²SCAN+rVV10 single point of a reference in our DFT code, 2 runs (1 to 2 atoms): 3 to 7 s each on 8 vCPUs (AMD EPYC, Intel Xeon)."]}